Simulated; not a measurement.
{"formula": "Ba2InAlO5", "space_group": "P6_3/mmc", "property": "surface energy and band edges", "of": {"face": "(1 0 -1 2)", "terminations": ["half a plane of Ba2O2, with O at 0.27 Å beneath it as cut", "half a plane of Ba2O2, with O at 0.27 Å beneath it as cut"]}, "method": {"name": "r²SCAN on a slab", "program": "dft"}, "notes": ["The cut leaves half of one plane on each side, and a face that ends in a whole plane can have very different values.", "The slab's two sides end in the same planes, but their atoms may lie differently, so its energy and stress are their means, and any pair of numbers has one for each.", "The slab is bare and stoichiometric. A learned potential (PET-OMat) chose its cut.", "The remaining notes are on the crystal's structure and ground state.", "A real form can lie above another if it is made at high pressure or temperature. DFT can also misrank two forms, as r²SCAN puts rutile above anatase, and hcp Co above bcc.", "The gap of an oxide of Zn, Cd, In or tetravalent Sn in r²SCAN is often half the real one."], "caution": "Some of these results are doubtful; see the notes after them.", "values": {"mean_surface_energy_J_per_m2": null, "ionisation_energy_eV": null, "electron_affinity_eV": null}, "structure": {"cell": {"a": 5.86, "c": 19.765}, "sites": [["Ba", "2a", 0, 0, 0], ["Ba", "2c", "1/3", "2/3", 0.25], ["Ba", "4f", "1/3", "2/3", 0.6057], ["In", "4f", "1/3", "2/3", 0.0667], ["Al", "4e", 0, 0, 0.1631], ["O", "2b", 0, 0, 0.25], ["O", "6g", 0.5, 0, 0], ["O", "12k", 0.1633, 0.3266, 0.1338]], "relaxed_in": "r²SCAN", "starting_structure": "a measured one from the Crystallography Open Database", "slab": {"atoms": 180, "thickness_A": 22.6, "surface_cell": {"a": 5.86, "b": 22.22, "gamma": 90.0}}}, "ground_state": {"method": "r²SCAN", "program": "dft", "energy_above_hull_meV_per_atom": 18, "magnetic_order": "none"}, "notes_on_the_results": {"notes": ["As cut, the slab has an electric field inside, from a polar cut or from charge that passes between its sides, and it wasn't relaxed. Another termination of this face needn't have one. Such a field tilts a slab's levels, and makes its energy depend on its thickness. So its figures are unreliable, and none is given as a value.", "The cut breaks 16.9 Ba–O (2.69 to 3.12 Å), 4.6 In–O (2.14 to 2.18 Å) and 1.5 Al–O (1.76 Å) bonds per nm², besides 1.5 Ba–O (3.38 Å) contacts, for the two new faces together.", "The remaining notes are on the crystal's structure and ground state.", "The crystal lies 18 meV per atom above another structure of this formula, one built by analogy with a form of Ba₂InGaO₅, in space group Imma."], "on_the_method": {"known_error": "None applies, since it gives no value."}}, "run_times": {"this_property": ["The learned potential PET-OMat, first guess at the structure, which DFT may not use (36 atoms): 12 s on 4 vCPUs (AMD EPYC).", "The learned potential PET-OMat, screening and relaxations of candidate slabs, 5 runs: from 3.1 min (at most 128 atoms, 1 face) to 13 min (at most 200 atoms, 8 faces) on 16 vCPUs, summing to 32 min.", "r²SCAN relaxation in a fixed cell, 6 runs (cell with vacuum): from 15 s (36 atoms, 9 k-points, 6 steps) to 2.0 min (144 atoms, 3 k-points, 9 steps) on 16 vCPUs, summing to 6.0 min.", "r²SCAN single point, 17 runs: from 15 s (72 atoms, 16 k-points) to 19 min (180 atoms, 30 k-points, cell with vacuum) on 16 vCPUs, summing to 53 min.", "r²SCAN single point, 6 runs (36 atoms): from 31 s (32 k-points) to 65 s (40 k-points) on 4 vCPUs (Intel Xeon), summing to 4.5 min.", "r²SCAN single point, 2 runs (180 atoms, 30 k-points, cell with vacuum): 11 to 15 min each on 32 vCPUs (Intel Xeon).", "r²SCAN single point with band energies, 3 runs (cell with vacuum): from 64 s (72 atoms, 16 k-points, bands at 12 k-points) to 7.9 min (144 atoms, 8 k-points, bands at 13 k-points) on 16 vCPUs (Intel Xeon), summing to 16 min.", "r²SCAN single point with band energies (36 atoms, 32 k-points, bands at 1 k-point): 28 s on 4 vCPUs (Intel Xeon).", "HSE06 single point (36 atoms, 32 k-points): 24 s on 32 vCPUs (AMD EPYC).", "HSE06 single point, 3 runs (cell with vacuum): from 34 s (36 atoms, 9 k-points) to 4.5 min (108 atoms, 3 k-points) on 16 vCPUs (Intel Xeon), summing to 8.1 min.", "Together these used 45 vCPU-hours.", "These runs were for 7 cuts of its faces together."]}}